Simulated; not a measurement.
{"formula": "Ba4Fe3S6F4", "space_group": "Pnma", "property": "a calculation that gave no result", "of": {"calculation": "a slab", "settings": {"faces": 3, "most_electrons": 3000, "hybrid_electrons": 1200, "states": true, "thickness": 12, "hybrid": true}, "face": "(1 0 0)"}, "method": {"name": "a slab, for the crystal as relaxed in r²SCAN", "program": "dft"}, "notes": ["The remaining notes are on the crystal's structure and ground state.", "r²SCAN can choose the wrong magnetic order, or give one to a crystal that really has none."], "caution": "The crystal's structure or ground state is in some doubt; see the notes after the results.", "structure": {"cell": {"a": 12.307, "b": 19.195, "c": 6.117}, "sites": [["Ba", "8d", 0.0017, 0.0796, 0.2485], ["Ba", "8d", 0.2487, 0.0781, 0.7421], ["Fe", "4c", 0.0594, 0.25, 0.8942], ["Fe", "4c", 0.2039, 0.25, 0.3659], ["Fe", "4c", 0.4082, 0.25, 0.9116], ["S", "4c", 0.0204, 0.25, 0.2604], ["S", "4c", 0.2362, 0.25, 0.7465], ["S", "8d", 0.0109, 0.651, 0.2547], ["S", "8d", 0.2393, 0.648, 0.7388], ["F", "8d", 0.1236, -0.0009, 0.4959], ["F", "8d", 0.1237, 0.0009, 0.9953]], "relaxed_in": "r²SCAN", "starting_structure": "a measured one from the Crystallography Open Database"}, "ground_state": {"method": "r²SCAN", "program": "dft", "energy_above_hull_meV_per_atom": 1, "magnetic_order": "antiferromagnetic"}, "notes_on_the_results": {"notes": ["The slab of (1 0 0) gave no values. A run needed more time or memory than it was given.", "The remaining notes are on the crystal's structure and ground state.", "The crystal's relaxation moved far from the starting structure.", "An atom of Fe has a shortest bond of 2.35 Å, against 2.51 in the starting structure.", "Without a U, the gap in r²SCAN of a compound with moments on an open d shell can be several times too narrow."]}, "run_times": {"this_calculation": ["The learned potential PET-OMat, first guess at the structure, which DFT may not use (136 atoms): 28 s on 4 vCPUs (AMD EPYC).", "The learned potential PET-OMat, screening and relaxations of candidate slabs, 4 runs: from 10 s (at most 96 atoms) to 5.2 min (at most 200 atoms, 4 faces) on 16 vCPUs, summing to 8.3 min.", "r²SCAN single point (272 atoms, 9 k-points, spin-polarised, cell with vacuum): 14 min on 32 vCPUs (AMD EPYC).", "r²SCAN single point, 3 runs (136 atoms, spin-polarised): from 2.1 min (3×3×3 k-mesh) to 4.2 min (6 k-points, cell with vacuum) on 16 vCPUs (AMD EPYC), summing to 8.9 min.", "r²SCAN single point, out of memory (272 atoms, 15 k-points, spin-polarised, cell with vacuum): 27 s on 16 vCPUs (Intel Xeon).", "r²SCAN relaxation in a fixed cell (136 atoms, 2 k-points, spin-polarised, cell with vacuum, 18 steps): 8.8 min on 16 vCPUs (AMD EPYC).", "r²SCAN single point with band energies, 2 runs (136 atoms, bands at 1 k-point, spin-polarised): 66 s (4 k-points) and 3.3 min (15 k-points) on 16 vCPUs.", "HSE06 single point with band energies (136 atoms, 4 k-points, bands at 1 k-point, spin-polarised): 7.8 min on 32 vCPUs (Intel Xeon).", "Together these used 20 vCPU-hours."]}}